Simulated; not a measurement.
{"material": "amorphous SiO₂/largely crystalline HfO₂ with an oxide layer of La, at 10.9×10¹⁴ cations/cm²", "family": "thinner and thicker dipole layers between amorphous silica and largely crystalline hafnia", "design": {"dopant": "La", "codopant": null, "share": 50, "cations": 12}, "added_cations_1e14_per_cm2": {"La": 10.88}, "method": "Learned potentials made this structure. NEP89 quenched the two films, and PET-MAD relaxed them, and then, with every mass set to 25 u, melted the middle of the stack at 5000 K, held it at 3200 K for 4.5 ps, cooled it to 1400 K in 9 ps and then to 100 K, and relaxed it. r²SCAN at 500 eV (PAW, Γ point, dipole correction) then relaxed it for up to 12 steps, towards 0.12 eV/Å. Atoms tagged 0 stayed where the potentials put them, and those tagged 2 moved as one body. The undoped stacks' and crystalline oxides' values were calculated beforehand in the DFT code, with the same PAW files. A threshold shift is the vacuum step of a blank, which is the same stack with a layer of HfO₂, less this stack's. The blank's layer has as many cations as this one. What HSE06 adds to the blank is taken from a blank with eight. No cell was tested for whether bonds still join the silica to the hafnia.", "check_against_measurements": "At this dose the method failed its check. With La, Al and Y, mean shifts from the blank were 0.37 V off, where predicting no shift gives 0.29, though the three came out in the measured order. From the stack with no layer, which wasn't the check's zero, they were 0.20 V off. The measured values were interpolated or scaled from other doses, and the other elements and quantities are unchecked at this one. Measured with La alone, in other stacks: −55 mV for each 10¹⁴/cm² (Suarez-Segovia et al., IEEE Electron Device Letters), and −0.35 V from a cap of unknown dose (Sato et al., VLSI Symposium 2008).", "limits": "There is no silicon channel, gate metal or fixed charge, and the layer was put at the interface by hand. The potentials have no explicit long-range electrostatics. PET-MAD's energies favour large dipoles more than r²SCAN's do, so it probably exaggerates differences between layers. The slab's free faces can set its gap. The melt's height is fixed by an assumed volume for each oxide, which the added thickness mostly repeats.", "note": "This is one small glass. Its step scatters from glass to glass by 0.6 to 1.2 V, depending on the layer, so only the mean of many is a prediction. A state's shares are as the DFT code divides it among the atoms, and another division would give other shares.", "zero_of_the_shifts": "The blank only adds HfO₂ to HfO₂, which should shift nothing, yet its vacuum step lies 0.41 ± 0.05 V from that of the stack with no layer, for an unknown cause. So the zero of these shifts is unsure by about that much, and those from the blank were mostly more negative than the measured ones.", "threshold_shift_of_all_cells_V": {"mean": -0.911, "standard_error": 0.063, "cells": 128, "mean_from_the_stack_with_no_layer": -0.501}, "r2SCAN": {"vacuum_step_hafnia_less_silica_eV": 0.105, "slab_gap_eV": 3.411, "highest_filled_state_shares": {"O": 0.95, "Si": 0.0, "Hf": 0.04, "La": 0.0}, "lowest_empty_state_shares": {"O": 0.5, "Si": 0.04, "Hf": 0.02, "La": 0.44}, "threshold_shift_V": -1.504, "largest_force_left_eV_per_angstrom": 0.13, "dopants": {"La": {"effective_coordination_number": 5.23, "oxygen_bond_angstrom": 2.41, "share_of_its_oxygens_on_Si": 0.34, "share_of_its_oxygens_on_Hf": 0.66}}, "Si_O_Si_bridges": 43, "oxygens_on_one_Si": 11, "O_O_bonds": 0}, "structure_from_the_learned_potentials": {"cell_angstrom": [10.5, 10.5, 31.0], "elements": "O Si O O O Si Si Si Si O O Si O O Si O O Si O O O Si O O O O O Si Si Si O O O O O Si O Si O Si O O O Si Si O O O Si Si O O Si O Si O O O O O O Si O O Si O O O O O O Si Hf O O Hf O Hf O Hf O O Hf O Hf O O O O O Hf Hf Hf O O Hf O O O Hf O Hf O Hf O O O O Hf Hf Hf Hf O Hf O O O Hf O O O O O Hf O Hf O O O O Hf O O O O Hf O O O O O Hf O O La O O La O La O O O La O O La O La O O O O O La La La La O La O La O O", "tags": "000101101000011110101101111000110100010111000001100111101000011001010111222211211122221111112221221122221111221112222112212122111112211121222211111111111111111111111111111111", "positions_angstrom": [[9.705, 2.914, 5.257], [5.353, 4.503, 6.668], [2.316, 9.972, 5.782], [4.903, 4.196, 10.576], [0.91, 6.389, 7.598], [9.091, 7.698, 11.926], [6.099, 9.387, 10.79], [0.956, 6.766, 5.998], [1.638, 7.196, 11.822], [6.154, 0.969, 7.864], [7.594, 1.298, 5.695], [10.492, 2.656, 8.408], [0.578, 3.699, 7.312], [8.686, 7.598, 10.37], [3.552, 3.516, 9.78], [1.686, 7.072, 10.171], [1.941, 10.201, 10.362], [9.18, 1.547, 6.034], [4.952, 10.44, 10.314], [6.654, 5.392, 6.289], [8.589, 5.207, 14.736], [2.046, 10.279, 12.01], [1.204, 1.643, 8.785], [0.7, 0.46, 12.628], [7.162, 3.264, 10.502], [8.926, 1.654, 11.776], [9.03, 4.237, 12.17], [7.882, 5.614, 7.294], [3.874, 9.891, 6.318], [2.011, 6.292, 8.783], [9.081, 9.331, 12.258], [6.554, 6.032, 10.113], [5.508, 2.968, 6.151], [2.486, 6.036, 12.526], [10.183, 0.298, 5.684], [0.75, 9.684, 6.247], [4.953, 0.424, 5.616], [7.389, 7.29, 9.451], [9.308, 1.839, 7.632], [6.157, 0.132, 15.398], [9.886, 10.488, 9.92], [2.749, 2.974, 11.073], [0.666, 5.363, 5.175], [6.073, 1.426, 6.298], [3.725, 6.947, 6.481], [9.153, 5.271, 6.45], [5.13, 4.514, 8.289], [2.515, 4.708, 9.176], [8.713, 3.132, 10.993], [10.303, 4.247, 5.991], [4.221, 5.457, 6.023], [9.858, 3.211, 9.829], [0.878, 0.1, 9.223], [7.331, 10.454, 10.872], [6.327, 4.448, 9.536], [3.804, 10.355, 7.883], [6.305, 1.062, 14.059], [2.442, 7.147, 5.545], [4.506, 8.368, 6.244], [0.769, 9.697, 7.881], [0.193, 8.203, 5.782], [8.9, 0.103, 11.169], [6.376, 8.532, 9.429], [7.91, 7.113, 7.945], [4.909, 0.551, 8.832], [2.194, 8.655, 12.396], [7.689, 4.542, 8.515], [4.214, 2.115, 9.142], [3.37, 6.848, 8.077], [3.225, 0.67, 12.67], [0.065, 7.15, 12.23], [8.062, 5.134, 13.233], [0.971, 6.499, 25.386], [0.963, 2.497, 23.818], [0.971, 5.022, 24.002], [4.469, 1.245, 25.398], [5.94, 6.365, 21.255], [1.111, 2.386, 21.764], [2.721, 5.348, 25.818], [0.996, 7.744, 21.669], [9.703, 3.375, 22.2], [10.222, 6.213, 21.011], [6.218, 3.908, 24.292], [6.221, 0.097, 25.825], [0.967, 1.242, 25.398], [7.967, 10.275, 24.004], [2.349, 1.283, 17.861], [2.827, 3.734, 22.173], [2.62, 6.434, 21.714], [9.0, 5.828, 18.174], [3.133, 6.622, 17.712], [4.55, 2.39, 21.546], [7.969, 6.498, 25.389], [4.466, 7.746, 23.811], [0.969, 10.277, 23.997], [9.985, 4.78, 19.547], [2.718, 2.539, 25.773], [7.964, 2.498, 23.813], [0.152, 0.881, 21.014], [0.49, 1.466, 17.166], [6.222, 7.788, 25.766], [7.968, 1.246, 25.397], [4.47, 10.273, 24.01], [2.719, 3.906, 24.297], [4.506, 6.584, 14.385], [1.561, 5.66, 18.7], [1.256, 4.132, 14.761], [6.184, 1.177, 22.018], [6.219, 9.16, 24.294], [9.718, 9.163, 24.283], [4.43, 7.627, 21.593], [3.021, 5.182, 14.857], [10.268, 3.338, 17.864], [4.47, 6.493, 25.393], [2.713, 7.791, 25.764], [9.711, 2.542, 25.774], [7.965, 7.748, 23.804], [9.604, 9.988, 20.138], [1.95, 6.732, 15.804], [9.72, 5.353, 25.816], [4.468, 5.022, 24.003], [7.831, 8.945, 20.03], [9.719, 7.793, 25.754], [2.697, 4.933, 20.396], [4.466, 2.494, 23.813], [2.718, 9.159, 24.289], [1.11, 3.634, 20.211], [9.898, 0.329, 18.287], [9.756, 8.875, 22.112], [6.322, 3.677, 17.778], [7.861, 2.588, 21.664], [9.72, 0.098, 25.814], [6.219, 5.346, 25.817], [8.209, 3.856, 20.007], [4.267, 3.73, 19.916], [6.27, 10.226, 20.629], [2.714, 0.096, 25.817], [6.246, 3.694, 22.111], [7.968, 5.025, 24.001], [0.971, 7.747, 23.8], [6.216, 2.539, 25.768], [9.717, 3.91, 24.297], [2.841, 1.295, 21.437], [0.834, 0.121, 15.629], [4.936, 6.21, 12.148], [4.688, 8.986, 20.125], [7.506, 9.65, 15.45], [2.74, 10.175, 19.702], [5.758, 8.449, 12.006], [6.202, 5.486, 19.067], [0.768, 8.796, 19.957], [3.733, 3.636, 13.665], [9.311, 1.904, 15.912], [8.023, 7.158, 21.624], [6.54, 4.663, 13.015], [6.136, 8.898, 22.204], [5.12, 2.263, 12.482], [6.051, 1.053, 16.735], [10.325, 5.205, 16.309], [2.84, 8.594, 17.599], [3.521, 4.712, 16.7], [2.685, 8.932, 22.085], [7.99, 1.049, 20.218], [4.979, 1.151, 19.733], [6.284, 7.457, 15.506], [9.32, 0.316, 14.458], [7.93, 2.16, 17.956], [4.342, 2.536, 17.724], [5.254, 6.825, 17.269], [1.568, 2.808, 12.89], [8.072, 6.778, 12.782], [2.625, 9.093, 15.456], [3.953, 6.375, 19.544], [4.943, 9.517, 15.343]]}, "structure_after_r2SCAN": {"cell_angstrom": [10.5, 10.5, 31.0], "elements": "O Si O O O Si Si Si Si O O Si O O Si O O Si O O O Si O O O O O Si Si Si O O O O O Si O Si O Si O O O Si Si O O O Si Si O O Si O Si O O O O O O Si O O Si O O O O O O Si Hf O O Hf O Hf O Hf O O Hf O Hf O O O O O Hf Hf Hf O O Hf O O O Hf O Hf O Hf O O O O Hf Hf Hf Hf O Hf O O O Hf O O O O O Hf O Hf O O O O Hf O O O O Hf O O O O O Hf O O La O O La O La O O O La O O La O La O O O O O La La La La O La O La O O", "tags": "000101101000011110101101111000110100010111000001100111101000011001010111222211211122221111112221221122221111221112222112212122111112211121222211111111111111111111111111111111", "positions_angstrom": [[9.705, 2.914, 5.257], [5.353, 4.503, 6.668], [2.316, 9.972, 5.782], [4.914, 4.218, 10.561], [0.91, 6.389, 7.598], [9.105, 7.72, 11.896], [6.222, 9.47, 10.802], [0.956, 6.766, 5.998], [1.615, 7.165, 11.81], [6.154, 0.969, 7.864], [7.594, 1.298, 5.695], [10.492, 2.656, 8.408], [0.578, 3.699, 7.312], [8.764, 7.61, 10.324], [3.522, 3.491, 9.848], [1.67, 7.069, 10.162], [2.066, 10.16, 10.239], [9.18, 1.547, 6.034], [5.044, 10.485, 10.319], [6.654, 5.392, 6.289], [8.639, 5.44, 14.674], [2.037, 10.258, 11.874], [1.204, 1.643, 8.785], [0.622, 0.418, 12.325], [7.174, 3.277, 10.502], [8.989, 1.706, 11.757], [9.029, 4.293, 12.147], [7.882, 5.614, 7.294], [3.874, 9.891, 6.318], [2.011, 6.292, 8.783], [9.108, 9.324, 12.27], [6.595, 6.042, 10.094], [5.508, 2.968, 6.151], [2.488, 6.019, 12.502], [10.183, 0.298, 5.684], [0.75, 9.684, 6.247], [4.953, 0.424, 5.616], [7.433, 7.311, 9.457], [9.308, 1.839, 7.632], [6.385, 0.385, 15.162], [9.944, 10.466, 9.892], [2.805, 2.96, 11.183], [0.666, 5.363, 5.175], [6.073, 1.426, 6.298], [3.725, 6.947, 6.481], [9.153, 5.271, 6.45], [5.13, 4.514, 8.289], [2.516, 4.707, 9.209], [8.74, 3.167, 10.99], [10.303, 4.247, 5.991], [4.221, 5.457, 6.023], [9.854, 3.256, 9.796], [0.915, 0.097, 9.203], [7.48, 10.485, 10.808], [6.332, 4.454, 9.53], [3.804, 10.355, 7.883], [6.694, 1.254, 13.803], [2.442, 7.147, 5.545], [4.506, 8.368, 6.244], [0.769, 9.697, 7.881], [0.193, 8.203, 5.782], [9.045, 0.13, 11.2], [6.408, 8.542, 9.464], [7.91, 7.113, 7.945], [4.909, 0.551, 8.832], [2.175, 8.641, 12.316], [7.689, 4.542, 8.515], [4.195, 2.114, 9.148], [3.37, 6.848, 8.077], [3.17, 0.563, 12.702], [0.052, 7.11, 12.242], [8.071, 5.194, 13.205], [1.26, 7.056, 24.857], [1.252, 3.054, 23.289], [1.26, 5.579, 23.473], [4.758, 1.802, 24.87], [6.226, 6.914, 20.802], [1.452, 2.853, 21.249], [3.01, 5.906, 25.289], [1.263, 8.275, 21.16], [9.994, 3.918, 21.535], [10.485, 6.696, 20.696], [6.508, 4.465, 23.763], [6.51, 0.654, 25.296], [1.256, 1.799, 24.869], [8.256, 10.833, 23.475], [2.565, 1.895, 17.47], [3.105, 4.254, 21.662], [2.882, 6.962, 21.286], [9.204, 6.343, 18.086], [3.37, 7.167, 17.338], [4.855, 2.936, 21.046], [8.258, 7.055, 24.86], [4.755, 8.303, 23.282], [1.258, 10.834, 23.468], [10.143, 5.129, 19.422], [3.007, 3.096, 25.244], [8.253, 3.056, 23.284], [0.61, 1.363, 20.336], [0.819, 2.28, 16.642], [6.511, 8.345, 25.237], [8.257, 1.804, 24.868], [4.759, 10.83, 23.48], [3.008, 4.464, 23.768], [4.626, 6.683, 14.145], [1.806, 6.237, 18.311], [1.445, 4.093, 15.121], [6.476, 1.685, 21.522], [6.508, 9.717, 23.765], [10.007, 9.72, 23.754], [4.698, 8.172, 21.067], [3.098, 5.376, 14.74], [10.367, 3.89, 17.591], [4.759, 7.05, 24.864], [3.002, 8.348, 25.234], [10.0, 3.1, 25.246], [8.254, 8.305, 23.275], [9.929, 10.532, 19.499], [2.081, 7.048, 15.453], [10.009, 5.91, 25.287], [4.757, 5.579, 23.474], [8.119, 9.512, 19.427], [10.008, 8.351, 25.224], [2.958, 5.484, 19.946], [4.755, 3.052, 23.284], [3.007, 9.716, 23.76], [1.426, 4.128, 19.722], [10.238, 0.909, 17.655], [10.054, 9.469, 21.564], [6.591, 4.181, 17.217], [8.088, 3.053, 21.19], [10.009, 0.656, 25.285], [6.508, 5.904, 25.288], [8.29, 4.29, 19.558], [4.552, 4.306, 19.437], [6.558, 10.747, 20.093], [3.004, 0.654, 25.288], [6.503, 4.218, 21.613], [8.258, 5.583, 23.472], [1.26, 8.305, 23.271], [6.505, 3.096, 25.238], [10.006, 4.467, 23.768], [3.178, 1.81, 20.977], [1.271, 1.008, 15.017], [4.955, 6.352, 12.006], [4.963, 9.555, 19.603], [7.69, 9.857, 15.304], [2.954, 10.714, 19.231], [5.874, 8.566, 12.047], [6.435, 5.906, 18.658], [1.03, 9.251, 19.392], [3.825, 3.621, 13.799], [9.466, 2.405, 15.466], [8.302, 7.788, 21.056], [6.551, 4.704, 12.971], [6.431, 9.453, 21.664], [5.275, 2.472, 12.465], [6.266, 1.377, 16.424], [10.472, 5.804, 16.234], [3.041, 9.124, 17.109], [3.796, 5.202, 16.529], [2.95, 9.477, 21.533], [8.352, 1.543, 19.766], [5.323, 1.757, 19.253], [6.493, 7.729, 15.083], [9.402, 0.638, 14.332], [8.167, 2.648, 17.528], [4.624, 3.013, 17.288], [5.486, 7.31, 16.885], [1.698, 2.666, 13.177], [8.013, 6.822, 12.68], [2.826, 9.593, 14.984], [4.197, 6.984, 19.161], [5.126, 9.866, 14.968]]}, "run_times": ["melt and quench of 2 cells with the learned potential PET-MAD, 64 runs (174 atoms): 2,395 to 6,739 s each on 4 vCPUs (AMD EPYC, Intel Xeon).", "r²SCAN relaxation, 128 runs (174 atoms): 139 to 1,175 s each on 16 vCPUs (AMD EPYC, Intel Xeon).", "HSE06 single point, 4 runs (174 atoms): 492 to 1,382 s each on 16 vCPUs (AMD EPYC, Intel Xeon)."]}